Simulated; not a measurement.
{"formula": "Pd3Pt5", "space_group": "P4/mmm", "property": "magnetic moments under pressure", "method": {"name": "r²SCAN, from cells of slightly less and more volume with the shape and atoms relaxed, at 0 K", "program": "dft", "known_error": "In our tests of r²SCAN on three strongly magnetic metals, the net moment's fall with pressure was within 12% of the measured one in two of them, but three times too small in YFe₂, and in 29 crystals whose d ln m/d ln V was 1 or more, another meta-GGA found no magnetic order in half, and typically differed by a factor of two in the rest."}, "notes": ["The values leave out spin–orbit coupling."], "caution": "The crystal's structure or ground state is in some doubt; see the notes after the results.", "values": {"log_moment_slope_with_log_volume": 6.71, "hydrostatic_bulk_modulus_GPa": 232}, "structure": {"cell": {"a": 2.771, "c": 15.78}, "sites": [["Pd", "1a", 0, 0, 0], ["Pd", "2h", 0.5, 0.5, 0.3753], ["Pt", "1b", 0, 0, 0.5], ["Pt", "2g", 0, 0, 0.2506], ["Pt", "2h", 0.5, 0.5, 0.1249]], "relaxed_in": "r²SCAN", "starting_structure": "a calculated one from the Alexandria database"}, "ground_state": {"method": "r²SCAN", "program": "dft", "energy_above_hull_meV_per_atom": 13, "magnetic_order": "ferromagnetic", "kind_of_order_is_decided_in_this_method": false}, "notes_on_the_results": {"notes": ["With 2% less and more volume (steps of 0.02 in ln V), and the shape and atoms relaxed, in the same magnetic order, the pressure changes by +4.89 and −4.37 GPa, which is a bulk modulus of 232 GPa. Each 1% of volume changes a by 0.29% and c by 0.42%.", "The integral of the spin density's size, which is 0.33 μB per atom, changes by −14.00% when squeezed and by +12.86% when stretched, so d ln m/d ln V is 6.71. The net moment changes by −0.335 and +0.306 μB per formula unit.", "The remaining notes are on the crystal's structure and ground state.", "The crystal lies 13 meV per atom above another structure of this formula, one from Alexandria in space group R-3m.", "The magnetic order is undecided, since the lowest states are too close to rank with confidence. DFT often gives a metal weak moments that the real one lacks, so this one's may not be real.", "The ground state leaves out spin–orbit coupling, which is strong on Pt, and can change or remove the moments, and with them the order and any gap."]}, "run_times": {"this_property": ["r²SCAN relaxation in a fixed cell, 7 runs (8 atoms, 784 k-points, spin-polarised): from 16 s (1 step) to 28 s (4 steps) on 16 vCPUs (AMD EPYC), summing to 2.4 min."]}}